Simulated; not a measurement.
{"formula": "FeCo3", "space_group": "I4/mmm", "property": "electric field gradients and quadrupole couplings", "method": {"name": "r²SCAN", "program": "dft", "known_error": "In our tests on 74 crystals, none a known magnet or with a U, 83 quadrupole couplings lay typically 10% from the measured ones, but small ones can be far off, and in four salts with nearly degenerate d orbitals Fe's Mössbauer splittings were mostly 1.6 to 3 times too large."}, "notes": ["The gradients are for atoms at rest. Vzz is the tensor's principal value of largest size. A coupling is the size of eQVzz/h, for the isotope's tabulated quadrupole moment Q (Stone, IAEA, INDC(NDS)-0833, 2021). A site's number counts its element's sites in the structure's order.", "The gradients are those of the magnetic state, whose order, uneven filling of the orbitals or slight distortion can give a site a gradient or an asymmetry that the structure's symmetry forbids. Where it makes a site's atoms differ, the largest is given. An NQR line leaves out the hyperfine field of that order, which would split it.", "The remaining notes are on the crystal's structure and ground state.", "r²SCAN puts the magnetic metals Cr, Fe and Co too low in energy beside many of their compounds, so one that has been made can seem unstable, most of all where that element is among its competing phases.", "r²SCAN can give a metal moments that are too large, or that the real one lacks, and can choose the wrong order."], "caution": "Some of these results are doubtful; see the notes after them.", "structure": {"cell": {"a": 3.529, "c": 14.196}, "sites": [["Fe", "4e", 0, 0, 0.1234], ["Co", "4c", 0, 0.5, 0], ["Co", "4d", 0, 0.5, 0.25], ["Co", "4e", 0, 0, 0.3734]], "relaxed_in": "r²SCAN", "starting_structure": "a calculated one from the Alexandria database"}, "values": {"sites": {"Fe": {"Vzz_1e21_V_per_m2": -0.06, "asymmetry": 0.0}, "Co1": {"Vzz_1e21_V_per_m2": 2.51, "asymmetry": 0.16, "Vzz_axis": "at right angles to c", "isotope": "59Co", "quadrupole_coupling_size_MHz": 25.5, "highest_NQR_line_MHz": 5.45}, "Co2": {"Vzz_1e21_V_per_m2": -1.49, "asymmetry": 0.0, "Vzz_axis": "along c", "isotope": "59Co", "quadrupole_coupling_size_MHz": 15.1, "highest_NQR_line_MHz": 3.25}, "Co3": {"Vzz_1e21_V_per_m2": 2.6, "asymmetry": 0.0, "Vzz_axis": "along c", "isotope": "59Co", "quadrupole_coupling_size_MHz": 26.4, "highest_NQR_line_MHz": 5.66}}}, "ground_state": {"method": "r²SCAN", "program": "dft", "energy_above_hull_meV_per_atom": 101, "magnetic_order": "ferromagnetic"}, "notes_on_the_results": {"notes": ["By Löwdin's projections, Co1's d orbitals hold 7.78 electrons, and dxy + dx²−y² − (dxz + dyz)/2 − dz² is +0.08, with z along the axis of Vzz; Co2's d orbitals hold 7.77 electrons, and dxy + dx²−y² − (dxz + dyz)/2 − dz² is −0.06, with z along the axis of Vzz; Co3's d orbitals hold 7.77 electrons, and dxy + dx²−y² − (dxz + dyz)/2 − dz² is +0.10, with z along the axis of Vzz. These counts move charge from anions to cations, so they compare only between sites with like neighbours, and to about 0.03 electron. A positive imbalance makes Vzz more positive, but uneven p orbitals, which aren't counted, often outweigh it.", "At Fe, a coarser mesh of k-points may change the gradient by up to a quarter, or by 0.04 × 10²¹ V/m² where it is small."]}, "run_times": {"this_property": ["r²SCAN single point with electric field gradients, 2 runs (8 atoms, spin-polarised): 51 s (2,352 k-points) and 68 s (4,608 k-points) on 16 vCPUs (AMD EPYC).", "r²SCAN single point (8 atoms, 1,125 k-points, spin-polarised): 87 s on 4 vCPUs (AMD EPYC).", "Together these used 38 vCPU-minutes."]}}